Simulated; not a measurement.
{"formula": "CaGa2O4", "space_group": "Pna2_1", "property": "relaxed structure and ground state", "method": {"name": "PBE0", "program": "dft", "in_general": "The crystal is relaxed with density functional theory in a plane-wave PAW code, using PBE0, a hybrid functional with a quarter of exact exchange, with spin. DFT starts from a learned potential's guess (PET-MAD or PET-OMat) where that lies near the starting structure, and from the starting structure too where the guess goes far. A few collinear magnetic orders are tried wherever a moment survives, and the relaxation keeps the starting symmetry unless such an order lowers it. All this is at 0 K, for perfectly ordered crystals, without zero-point energy, spin–orbit coupling, a Hubbard U or long-range dispersion forces. Here r²SCAN relaxes each crystal first and searches its magnetic orders. PBE0 then relaxes it again on a coarser k-mesh, and its energy is corrected to the usual mesh by the change that r²SCAN shows between the two. In HSE06, where we tested it, that leaves an error of about 2 meV per atom in an insulator, and up to 20 in a metal. Where both functionals give a crystal no moments and a gap of over 0.15 eV, and r²SCAN shows that the coarser mesh displaces its structure, that is corrected in the same way."}, "values": {"volume_Å3_per_atom": 13.15, "density_g_per_cm3": 4.39, "formation_energy_eV_per_atom": -2.34, "band_gap_eV": 5.58, "least_direct_gap_eV": 5.58, "magnetic_order": "none"}, "structure": {"cell": {"a": 10.332, "b": 7.776, "c": 9.169}, "sites": [["Ca", "4a", 0.1129, 0.0072, 0], ["Ca", "4a", 0.1816, 0.4969, 0.0468], ["Ga", "4a", 0.0953, 0.6835, 0.6691], ["Ga", "4a", 0.1144, 0.2846, 0.6698], ["Ga", "4a", 0.1311, 0.692, 0.3425], ["Ga", "4a", 0.1508, 0.2416, 0.3432], ["O", "4a", 0.0304, 0.4773, 0.6066], ["O", "4a", 0.0394, 0.2381, 0.8478], ["O", "4a", 0.0455, 0.1759, 0.1927], ["O", "4a", 0.09, 0.1373, 0.5124], ["O", "4a", 0.1834, 0.653, 0.839], ["O", "4a", 0.1976, 0.4707, 0.3192], ["O", "4a", 0.206, 0.7471, 0.52], ["O", "4a", 0.2059, 0.7917, 0.1763]], "relaxed_in": "PBE0", "starting_structure": "a measured one from the Crystallography Open Database", "before_relaxation": {"space_group": "Pna2_1", "cell": {"a": 10.189, "b": 7.725, "c": 9.032}, "sites": [["Ca", "4a", 0.114, 0.0009, 0], ["Ca", "4a", 0.1777, 0.4919, 0.0477], ["Ga", "4a", 0.094, 0.6867, 0.671], ["Ga", "4a", 0.1174, 0.2848, 0.6718], ["Ga", "4a", 0.1286, 0.6914, 0.3439], ["Ga", "4a", 0.1521, 0.2415, 0.3446], ["O", "4a", 0.031, 0.482, 0.6108], ["O", "4a", 0.045, 0.238, 0.8538], ["O", "4a", 0.048, 0.169, 0.1938], ["O", "4a", 0.094, 0.131, 0.5188], ["O", "4a", 0.179, 0.668, 0.8458], ["O", "4a", 0.196, 0.473, 0.3218], ["O", "4a", 0.202, 0.76, 0.5228], ["O", "4a", 0.203, 0.791, 0.1788]]}}, "measured": ["Measured at an unlisted temperature: a = 10.189 Å, b = 7.725 Å and c = 9.032 Å (Zeitschrift für anorganische und allgemeine Chemie, 1973; COD 2002270). The relaxed volume is 3.6% larger. In the measured cell, the relaxed fractional coordinates put every atom within 0.13 Å of its measured place."], "notes_on_the_results": {"notes": ["Relaxed CaGa₂O₄: space group Pna2_1, 56 atoms in the primitive cell, 13.15 Å³ per atom, 4.39 g/cm³", "Neighbours: Ca1 has 7 O (6 at 2.31 to 2.65 and 1 at 3.21 Å) [1 more O at 3.56 Å]. Ca2 has 8 O (6 at 2.26 to 2.62 and 2 at 3.09 to 3.16 Å). Ga1, Ga2 and Ga4 have 4 O at 1.82 to 1.86 Å [GaO₄, with angles of 96 to 127°]. Ga3 has 4 O at 1.84 to 1.88 Å [GaO₄ tetrahedron, angles 98 to 129°]. O1 and O3 have 2 Ga at 1.83 Å (113 to 116° apart) and 1 Ca at 2.27 to 2.31 Å. O2 and O5 have 2 Ga at 1.82 to 1.85 Å (109 to 116° apart) and 2 Ca (1 at 2.26 to 2.40 and 1 at 3.09 to 3.21 Å). O4 and O8 have 2 Ga at 1.86 to 1.88 Å (109 to 115° apart) and 2 Ca at 2.38 to 2.62 Å. O6 has 2 Ga at 1.86 and 1.87 Å (141° apart) and 2 Ca at 2.51 and 2.58 Å. O7 has 2 Ga at 1.85 Å (109° apart) and 2 Ca at 2.28 and 2.65 Å. The shortest Ga–Ga distance is 3.00 Å, Ca–Ga 3.15 Å and Ca–Ca 3.90 Å.", "Formation energy: −2.340 eV per atom, from fcc Ca (space group Fm-3m), α-Ga (space group Cmce) and O₂ molecules.", "Magnetism: no moments.", "r²SCAN had relaxed the crystal to 13.02 Å³ per atom.", "Band gap (PBE0): 5.58 eV, direct, at Γ. On this structure r²SCAN's gap is 3.77 eV, and direct."]}, "run_times": {"this_calculation": ["The learned potential PET-MAD, first guess at the structure, which DFT may not use (56 atoms): 25 s on 4 vCPUs (AMD EPYC).", "r²SCAN single point, 3 runs (56 atoms): from 15 s (4 k-points) to 93 s (3×3×3 k-mesh, spin-polarised) on 4 vCPUs (AMD EPYC), summing to 3.0 min.", "r²SCAN single point (56 atoms, 54 k-points): 27 s on 16 vCPUs (AMD EPYC).", "r²SCAN relaxation (56 atoms, 3×3×3 k-mesh, 5 steps): 4 s on one H100 GPU.", "PBE0 relaxation (56 atoms, 4 k-points, 5 steps): 59 s on 16 vCPUs (AMD EPYC).", "r²SCAN single point with band energies, 2 runs (56 atoms, 3×3×3 k-mesh): 47 s (bands at 8 k-points) and 1.9 min (bands at 47 k-points) on 16 vCPUs.", "PBE0 single point (56 atoms, 8 k-points): 38 s on 32 vCPUs (Intel Xeon).", "Together these used 1.7 vCPU-hours and 4 s of an H100."]}}